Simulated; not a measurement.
{"formula": "ZrIr7", "space_group": "Fm-3m", "property": "optical response and colour of a metal", "method": {"name": "r²SCAN", "program": "dft", "known_error": "In our tests on 21 metals, its reflectance near 633 nm missed the measured one by 4 percentage points in the median, but by 19 to 28 in copper, TiN and AuAl₂, and in an earlier test by 38 in VN."}, "notes": ["The spectrum is that of independent particles, without local fields or spin–orbit coupling. The free electrons' damping isn't calculated, but taken as 0.1 eV. The transitions between bands are smeared by 0.1 eV, and their lifetimes, which would smooth peaks and dips, are left out.", "A reflectance is a flat surface's at normal incidence, and the colour is that of its mirror reflection in daylight. They and ε are means over polarisations. The film is free-standing and has that mean ε, and the sunlight is AM1.5G. The sphere is far smaller than the wavelength, and a value for a range is a mean over photon energy. The dip is the lowest clear local minimum from 390 to 750 nm, and its place is only rough.", "The lowest plasmon is taken as the first energy at which ε₁ rises through zero with an ε₂ under 2, or under 5 if that zero is sharp. The strongest peak of energy loss can lie far higher. Over 8 eV ε₁ often grazes zero, so the plasmon can be many eV wide, and another zero could have counted. Its energy hasn't been tested against measurement."], "structure": {"cell": {"a": 7.796}, "sites": [["Zr", "4a", 0, 0, 0], ["Ir", "4b", 0.5, 0.5, 0.5], ["Ir", "24d", 0, 0.25, 0.25]], "relaxed_in": "r²SCAN", "starting_structure": "a calculated one from the Alexandria database"}, "values": {"unscreened_plasma_energy_of_free_electrons_eV": 7.45, "lowest_plasmon_eV": 13.65, "interband_onset_eV": null, "reflectance_percent": {"450 nm": 59, "550 nm": 69, "633 nm": 69, "650 nm": 69}, "permittivity_at_633_nm": {"ε1": -13, "ε2": 31}, "dip_in_reflectance": {"wavelength_nm": 450, "reflectance_percent": 59}, "interband_ε2": {"0.5 eV": 92, "0.75 eV": 87, "1 eV": 44, "1.25 eV": 44, "1.5 eV": 39, "2 eV": 30, "3 eV": 24, "5 eV": 9.9}, "plasmonic_quality_−ε1/ε2_at_633_nm": 0.42, "colour_CIELAB": {"L*": 86, "a*": -2, "b*": 6, "C*": 7}, "sunlight_absorbed_by_an_opaque_piece_percent": 27, "daylight_through_a_10_nm_film_percent": 14, "absorption_of_a_small_sphere_in_water_um2_per_um3": {"400 to 700 nm": 10, "700 to 1350 nm": 2.7}, "mean_interband_ε2_from_800_to_2500_nm": 59}, "ground_state": {"method": "r²SCAN", "program": "dft", "energy_above_hull_meV_per_atom": 13, "magnetic_order": "none"}, "notes_on_the_results": {"notes": ["With the transitions between bands, the lowest plasmon lies at 13.65 eV, where the mean ε₁ rises through zero and ε₂, with the free electrons' part, is 1.8.", "The mean ε₂ of the transitions between bands is already over 1 at 0.3 eV, the lowest energy that is looked at, so no onset is given. A clear window, in which it stays under 1 just above the plasmon, is looked for only where the plasmon lies under 5 eV.", "The absorption of a small sphere of it in water has no strong, clear peak between 0.5 and 5 eV, but rises to 52 μm² per μm³ by 5 eV. The sphere's plasmon needs ε₁ near −3.5 and a small ε₂."]}, "run_times": {"this_property": ["r²SCAN single point with independent-particle optics (8 atoms, 8×8×8 k-mesh, 145 bands, k·p interpolation between the k-points): 73 s on 4 vCPUs (AMD EPYC)."]}}